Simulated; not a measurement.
{"formula": "Nb2VMo2", "space_group": "R-3m", "property": "relaxed structure and formation energy", "method": {"name": "r²SCAN", "program": "dft", "known_error": "On alloys and other crystals with few anions or none in our tests, it missed measured formation enthalpies by 0.05 eV per atom and volumes by 1.5% on average. Its competing phases and elements may have used any of our builds. Put on one zero, their energies agreed within 0.13 meV per atom in nine of ten, but about one magnetic run in fifty ended in another state."}, "notes": ["A learned potential took the relaxation's first steps, and DFT finished it. No distortion of lower symmetry was looked for, except any that an order of spins or orbitals brings, so the crystal may be unstable against one.", "The hull is built from a list of measured and predicted phases of these elements, in the same method. Most of those were relaxed by a learned potential and then loosely by DFT, which in a few left the potential's cell as it was.", "In our tests the cohesive energies of 22 transition metals missed by 0.4 eV per atom on average, and a compound carries its elements' errors in proportion.", "The states at the Fermi level are averaged over about 0.1 eV.", "The formation energy is relative to bcc Nb, bcc V and bcc Mo.", "Our list of phases has no other structure of this formula, so none was compared."], "structure": {"cell": {"a": 4.442, "c": 14.04}, "sites": [["Nb", "6c", 0, 0, 0.2043], ["V", "3a", 0, 0, 0], ["Mo", "6c", 0, 0, 0.3999]], "relaxed_in": "r²SCAN", "before_relaxation": {"source": "a calculated one from the Alexandria database", "space_group": "R-3m", "cell": {"a": 4.484, "c": 14.033}, "sites": [["Nb", "6c", 0, 0, 0.2044], ["V", "3a", 0, 0, 0], ["Mo", "6c", 0, 0, 0.3999]]}}, "values": {"formation_energy_eV_per_atom": -0.075, "energy_above_hull_meV_per_atom": 46, "cohesive_energy_eV_per_atom": 5.83, "band_gap_eV": 0.0, "states_at_fermi_level_per_eV_per_atom": 0.71, "unenhanced_sommerfeld_coefficient_mJ_per_K2_per_mol_of_atoms": 1.67, "density_g_per_cm3": 8.9, "volume_Å3_per_atom": 16.0, "magnetic_order": "none", "dimensions_of_bonding": 3, "is_polar": false, "nearest_neighbours_Å": {"Nb–Mo": 2.71, "V–Mo": 2.73}, "neighbours": {"Nb": "7 Mo (3 at 2.71, 1 at 2.75 and 3 at 3.21 Å), 3 Nb at 2.77 Å and 4 V (1 at 2.87 and 3 at 3.14 Å)", "V": "6 Mo at 2.73 Å and 8 Nb (2 at 2.87 and 6 at 3.14 Å)", "Mo": "7 Nb (3 at 2.71, 1 at 2.75 and 3 at 3.21 Å), 3 V at 2.73 Å and 4 Mo (1 at 2.81 and 3 at 3.17 Å)"}, "lowest_mixture_of_other_formulas": [{"formula": "NbMo", "space_group": "Pm-3m", "share_of_atoms": 0.6, "formation_energy_eV_per_atom": -0.13, "structure_is_from": "OQMD"}, {"formula": "Nb2V3Mo", "space_group": "R-3m", "share_of_atoms": 0.3, "formation_energy_eV_per_atom": -0.1, "structure_is_from": "Alexandria"}, {"formula": "VMo", "space_group": "Pm-3m", "share_of_atoms": 0.1, "formation_energy_eV_per_atom": -0.13, "structure_is_from": "OQMD"}], "energy_above_that_mixture_meV_per_atom": 46}, "notes_on_the_results": {"notes": ["Weak moments appear on a coarse mesh of k-points, but not on the finest."]}, "run_times": {"relaxation_and_ground_state": ["The learned potential PET-OMat, first guess at the structure, which DFT may not use (5 atoms): 11 s on 4 vCPUs (AMD EPYC).", "r²SCAN single point, 10 runs: from 6 s (5 atoms, 448 k-points, light settings) to 28 s (5 atoms, 11×11×11 k-mesh, spin-polarised) on 4 vCPUs (AMD EPYC), summing to 2.1 min.", "r²SCAN single point, 2 runs (10 atoms, spin-polarised, light settings): 11 s (256 k-points) and 12 s (224 k-points) on 16 vCPUs (AMD EPYC).", "r²SCAN relaxation, 2 runs (5 atoms, 675 k-points, spin-polarised): 15 s (7 steps) and 17 s (8 steps) on 16 vCPUs (AMD EPYC).", "r²SCAN single point with band energies (5 atoms, 675 k-points, bands at 292 k-points): 21 s on 4 vCPUs (AMD EPYC).", "Together these used 25 vCPU-minutes."]}}